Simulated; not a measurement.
{"formula": "Ra2ThTiO6", "space_group": "Fm-3m", "property": "relaxed structure and formation energy", "method": {"name": "r²SCAN", "program": "our DFT code", "known_error": "On oxides and halides in our tests, it missed measured formation enthalpies by 0.07 eV per atom and volumes by 1% on average."}, "notes": ["A learned potential took the relaxation's first steps, and DFT finished it. No distortion of lower symmetry was looked for, except any that an order of spins or orbitals brings, so the crystal may be unstable against one.", "The values with spin–orbit coupling rest on a further run, with no atom moved. All the others leave it out. In our tests on ThN and ThTe, the coupling raised the formation energy by 0.01 eV per atom in our DFT code, but by 0.06 and 0.03 in VASP.", "The hull is built from a list of measured and predicted phases of these elements, in the same method. Most of those were relaxed by a learned potential and then loosely by DFT, which in a few left the potential's cell as it was.", "In our tests the cohesive energies of 22 transition metals missed by 0.4 eV per atom on average, and a compound carries its elements' errors in proportion.", "In our tests the cohesive energies of Th to Cm missed by up to 1 eV per atom.", "The formation energy is relative to bcc Ra, fcc Th, ω-Ti (lower in r²SCAN than its usual form) and O₂ molecules.", "Our list of phases has no other structure of this formula, so none was compared.", "Nearly all the compounds of Ra from which the hull is built are copies of like elements' compounds, so a missing competing phase is likelier than usual.", "In a wide-gap oxide of Ti, V, Nb, Ta, Mo or W, the gap in r²SCAN is typically 0 to 15% below the measured edge of absorption, by our tests.", "With spin–orbit coupling a gap in r²SCAN is usually too narrow, so it needn't be nearer the real one than the gap without."], "values": {"formation_energy_eV_per_atom": -3.424, "energy_above_hull_meV_per_atom": 67, "cohesive_energy_eV_per_atom": 6.48, "band_gap_eV": 3.22, "gap_is_direct": false, "least_direct_gap_eV": 3.34, "density_g_per_cm3": 8.64, "volume_Å3_per_atom": 15.9, "magnetic_order": "none", "formation_energy_with_spin_orbit_eV_per_atom": -3.424, "band_gap_with_spin_orbit_eV": 3.04, "least_direct_gap_with_spin_orbit_eV": 3.15, "dimensions_of_bonding": 3, "is_polar": false, "nearest_neighbours_Å": {"Ti–O": 2.0, "Th–O": 2.31, "Ra–O": 3.04}, "neighbours": {"Ra": "12 O at 3.04 Å [RaO₁₂ cuboctahedron]", "Th": "6 O at 2.31 Å [ThO₆ octahedron]", "Ti": "6 O at 2.00 Å [TiO₆ octahedron]", "O": "1 Ti at 2.00 Å, 1 Th at 2.31 Å and 4 Ra at 3.04 Å"}, "shortest_distances_of_other_pairs_Å": {"Ra–Th": 3.72, "Ra–Ti": 3.72}, "lowest_mixture_of_other_formulas": [{"formula": "Ra2TiO4", "space_group": "P2_1/c", "share_of_atoms": 0.7, "formation_energy_eV_per_atom": -3.189, "structure_is_by_analogy": true}, {"formula": "ThO2", "space_group": "Fm-3m", "share_of_atoms": 0.3, "formation_energy_eV_per_atom": -4.194, "structure_is_from": "the Materials Project"}], "energy_above_that_mixture_meV_per_atom": 67}, "structure": {"cell": {"a": 8.601}, "sites": [["Ra", "8c", 0.25, 0.25, 0.25], ["Th", "4a", 0, 0, 0], ["Ti", "4b", 0.5, 0.5, 0.5], ["O", "24e", 0.268, 0, 0]], "relaxed_in": "r²SCAN", "before_relaxation": {"source": "a guess, made by putting other elements into another crystal's structure, with its cell estimated from like compounds, by learned potentials and a fit to DFT's volumes", "space_group": "Fm-3m", "cell": {"a": 8.599}, "sites": [["Ra", "8c", 0.25, 0.25, 0.25], ["Th", "4a", 0, 0, 0], ["Ti", "4b", 0.5, 0.5, 0.5], ["O", "24e", 0.2669, 0, 0]]}}, "notes_on_the_results": {"notes": ["Through its 12 O, Ra shares faces with 6 Ra, 4 Th and 4 Ti, and corners with 12 Ra. Through its 6 O, Th shares faces with 8 Ra, and corners with 6 Ti. Through its 6 O, Ti shares faces with 8 Ra, and corners with 6 Th.", "The relaxed crystal is itself among the listed phases, one built by analogy with a form of Ba₂UTiO₆.", "Radium and thorium have no stable isotopes, so this crystal is radioactive.", "No moments survive from a start with parallel spins.", "The band gap is indirect, from a point near k = (1, 0.33, 0) to X. At their nearest, the two edges' k-points lie 0.24 Å⁻¹ apart. The least direct gap lies at a point near k = (1, 0.12, 0). Here k is in the reciprocal axes of the conventional cell."]}, "run_times": {"relaxation_and_ground_state": ["The learned potential PET-MAD, first guess at the structure, which DFT may not use (10 atoms): 15 s on 4 vCPUs (AMD EPYC).", "Our DFT code, r²SCAN single point, 3 runs (10 atoms): from 2 s (4×4×4 k-mesh) to 6 s (4×4×4 k-mesh, spin-polarised) on 4 vCPUs (AMD EPYC), summing to 12 s.", "Our DFT code, r²SCAN relaxation (10 atoms, 4×4×4 k-mesh, 5 steps): 7 s on 4 vCPUs (AMD EPYC).", "Our DFT code, r²SCAN single point with band energies, 3 runs (10 atoms, 4×4×4 k-mesh): from 3 s (bands at 25 k-points) to 5 s (bands at 38 k-points) on 4 vCPUs (AMD EPYC), summing to 13 s.", "Our DFT code, r²SCAN+SOC single point with band energies (10 atoms, 4×4×4 k-mesh, bands at 10 k-points): 18 s on 4 vCPUs (AMD EPYC).", "Our DFT code, r²SCAN+SOC single point with band energies (10 atoms, 4×4×4 k-mesh, with a search for the band edges over many further k-points): 51 s on 16 vCPUs (Intel Xeon).", "Together these used 18 vCPU-minutes."]}}